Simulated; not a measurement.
{"formula": "La2Cu4Zn5", "space_group": "Fmmm", "property": "optical response and colour of a metal", "method": {"name": "r²SCAN", "program": "dft", "known_error": "In our tests on 21 metals, its reflectance near 633 nm missed the measured one by 4 percentage points in the median, but by 19 to 28 in copper, TiN and AuAl₂, and in an earlier test by 38 in VN."}, "notes": ["The spectrum is that of independent particles, without local fields or spin–orbit coupling. The free electrons' damping isn't calculated, but taken as 0.1 eV. The transitions between bands are smeared by 0.1 eV, and their lifetimes, which would smooth peaks and dips, are left out.", "A reflectance is a flat surface's at normal incidence, and the colour is that of its mirror reflection in daylight. They and ε are means over polarisations. The film is free-standing and has that mean ε, and the sunlight is AM1.5G. The sphere is far smaller than the wavelength, and a value for a range is a mean over photon energy.", "r²SCAN puts the filled d bands of Cu too high, so any transitions from them begin too low, in a true metal by some tenths of an eV. r²SCAN misplaces the f levels of La, so the transitions from or to them are unreliable.", "The lowest plasmon is taken as the first energy at which ε₁ rises through zero with an ε₂ under 2, or under 5 if that zero is sharp. The strongest peak of energy loss can lie far higher. Over 8 eV ε₁ often grazes zero, so the plasmon can be many eV wide, and another zero could have counted. Its energy hasn't been tested against measurement."], "values": {"unscreened_plasma_energy_of_free_electrons_eV": 4.04, "least_unscreened_plasma_energy_over_polarisations_eV": 3.55, "polarisation_of_plasmon_and_onset": "along b", "lowest_plasmon_eV": 12.3, "interband_onset_eV": null, "reflectance_percent": {"450 nm": 53, "550 nm": 56, "633 nm": 59, "650 nm": 59}, "permittivity_at_633_nm": {"ε1": -5.6, "ε2": 19}, "interband_ε2": {"0.5 eV": 88, "0.75 eV": 53, "1 eV": 38, "1.25 eV": 30, "1.5 eV": 21, "2 eV": 18, "3 eV": 11, "5 eV": 7.5}, "plasmonic_quality_−ε1/ε2_at_633_nm": 0.3, "colour_CIELAB": {"L*": 80, "a*": 2, "b*": 3, "C*": 3}, "sunlight_absorbed_by_an_opaque_piece_percent": 37, "daylight_through_a_10_nm_film_percent": 27, "width_of_hyperbolic_range_eV": 0.0, "absorption_of_a_small_sphere_in_water_um2_per_um3": {"400 to 700 nm": 19, "700 to 1350 nm": 5.2}, "mean_interband_ε2_from_800_to_2500_nm": 42}, "structure": {"cell": {"a": 5.336, "b": 9.103, "c": 15.922}, "sites": [["La", "8i", 0, 0, 0.3643], ["Cu", "16m", 0, 0.1544, 0.1295], ["Zn", "4a", 0, 0, 0], ["Zn", "8e", 0.25, 0.25, 0], ["Zn", "8f", 0.25, 0.25, 0.25]], "relaxed_in": "r²SCAN", "starting_structure": "a calculated one from the Alexandria database"}, "ground_state": {"method": "r²SCAN", "program": "dft", "energy_above_hull_meV_per_atom": 26, "magnetic_order": "none"}, "notes_on_the_results": {"notes": ["The free electrons' plasma energy is 4.04 eV (4.3 along a, 4.3 along b and 3.5 along c). The plasmon is given for light polarised along b, where the crystal conducts best. With the transitions between bands, the lowest plasmon lies at 12.30 eV, where that polarisation's ε₁ rises through zero and ε₂, with the free electrons' part, is 0.75.", "Up to 8 eV, the mean ε₂ of the transitions between bands has a local peak of 9.4 at 4.4 eV. For light polarised along b, the ε₂ of the transitions between bands is already over 1 at 0.3 eV, the lowest energy that is looked at, so no onset is given. A clear window, in which it stays under 1 just above the plasmon, is looked for only where the plasmon lies under 5 eV.", "The absorption of a small sphere of it in water has no strong, clear peak between 0.5 and 5 eV, but rises to 71 μm² per μm³ by 5 eV. The sphere's plasmon needs ε₁ near −3.5 and a small ε₂.", "From 3.55 eV to 4.39 eV, ε₁ is negative for one polarisation and positive for another. But to count as hyperbolic it has to be larger in size than ε₂ in both, and no such range is 0.05 eV wide. Within that stretch it comes nearest at 4.03 eV, where ε is −3.0 + 10i along a, −0.68 + 8.5i along b and 2.4 + 8.3i along c."]}, "run_times": {"this_property": ["r²SCAN single point with independent-particle optics (11 atoms, 300 k-points, 150-point k-mesh for the optics, 163 bands, k·p interpolation between the k-points): 2.6 min on 4 vCPUs (AMD EPYC)."]}}